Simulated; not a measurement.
{"formula": "Rb3OI", "space_group": "P6_3/mmc", "property": "dielectric response", "method": {"name": "r²SCAN perturbation theory for the field, and r²SCAN+rVV10 finite displacements for the vibrations, at 0 K", "program": "dft", "known_error": "In our tests against measurements, in r²SCAN, electronic permittivities of main-group and closed-shell compounds were typically 4% too high (65 crystals), and static ones under 20 were 4% off (85, mostly measured at room temperature)."}, "notes": ["In our tests on crystals that have gaps under 1.5 eV and no Pb or Bi, the electronic permittivity was up to 40% off.", "The indices and the reflectance, at normal incidence, hold well below the gap and above the vibrations, and the polarisability is by Clausius and Mossotti's relation. A single permittivity is a mean over directions, and the single index and the reflectance follow from the mean electronic permittivity. The principal indices are listed lowest first, and the birefringence is their spread.", "Tensors have x along a and y in the plane of a and b, and a Born tensor is that of the atom at its site's listed position, with a row for each direction of the field. An element's sites are numbered in the structure's order.", "The listed frequencies are harmonic, at Γ and transverse, with each degenerate set given once. Stability away from Γ wasn't calculated.", "The values leave out spin–orbit coupling."], "caution": "Some of these results are doubtful; see the notes after them.", "structure": {"cell": {"a": 7.791, "c": 19.531}, "sites": [["Rb", "6h", 0.4833, 0.9666, 0.25], ["Rb", "12k", 0.166, 0.332, 0.0812], ["O", "2a", 0, 0, 0], ["O", "4f", "1/3", "2/3", 0.1599], ["I", "2b", 0, 0, 0.25], ["I", "4f", "1/3", "2/3", 0.5854]], "relaxed_in": "r²SCAN+rVV10", "starting_structure": "a calculated one from the Materials Project"}, "values": {"static_permittivity": 8.41, "electronic_permittivity": 3.04, "ionic_permittivity": 5.36, "refractive_index": 1.74, "principal_refractive_indices": [1.739, 1.739, 1.755], "birefringence": 0.015, "reflectance_below_the_gap": 0.074, "electronic_polarisability_Å3_per_formula_unit": 16.5, "static_permittivity_tensor": [[8.01, 0, 0], [0, 8.01, 0], [0, 0, 9.2]], "electronic_permittivity_tensor": [[3.02, 0, 0], [0, 3.02, 0], [0, 0, 3.08]], "born_charges_e": [{"site": "Rb1", "mean": 1.14, "tensor": [[0.96, 0, 0], [0, 1.24, 0], [0, 0, 1.23]]}, {"site": "Rb2", "mean": 1.19, "tensor": [[1.06, 0, 0], [0, 1.3, 0.16], [0, 0.17, 1.21]]}, {"site": "O1", "mean": -2.45, "tensor": [[-2.43, 0, 0], [0, -2.43, 0], [0, 0, -2.48]]}, {"site": "O2", "mean": -2.32, "tensor": [[-2.24, 0, 0], [0, -2.24, 0], [0, 0, -2.49]]}, {"site": "I1", "mean": -1.11, "tensor": [[-1.12, 0, 0], [0, -1.12, 0], [0, 0, -1.09]]}, {"site": "I2", "mean": -1.18, "tensor": [[-1.17, 0, 0], [0, -1.17, 0], [0, 0, -1.19]]}], "infrared_active_frequencies_cm-1": [36, 44, 46, 51, 58, 62, 70, 86, 97, 113, 207, 214, 288, 291], "permittivity_that_each_adds": [0.35, 0.0, 0.06, 0.69, 0.21, 1.04, 0.35, 0.29, 0.05, 0.06, 0.87, 1.31, 0.08, 0.02], "other_optical_frequencies_cm-1": [21, 24, 26, 31, 32, 34, 37, 38, 39, 42, 42, 45, 45, 46, 46, 47, 47, 59, 61, 64, 65, 65, 68, 68, 72, 74, 76, 81, 88, 88, 93, 100, 119, 131, 138, 140, 194, 225, 265, 268, 276, 299, 317, 320], "highest_polar_longitudinal_frequency_cm-1": 305}, "ground_state": {"method": "r²SCAN+rVV10", "program": "dft", "energy_above_hull_meV_per_atom": 0, "magnetic_order": "none"}, "notes_on_the_results": {"notes": ["The least direct gap is only 1.08 eV in r²SCAN+rVV10, whose gaps are usually too narrow, so the electronic permittivity and the figures that grow with it may be too large. In our tests r²SCAN's ε∞ was 7% above measurement in GaAs, but 29% in Cu₂O, whose band edge has d states.", "Of the 5.36 that the ions add to the mean permittivity, 1.31 comes from the vibration at 214 cm⁻¹ (kinetic energy 89% O and 11% Rb), 1.04 from that at 62 cm⁻¹ (56% Rb and 44% I) and 0.87 from that at 207 cm⁻¹ (87% O and 13% Rb). The lowest vibration that adds 0.1 or more is at 36 cm⁻¹ (90% Rb), and adds 0.35. The polar vibrations' mean frequency, weighted by what each adds and taken over inverse squares, is 71 cm⁻¹.", "The lowest optical vibration's kinetic energy is 71% Rb and 27% I, and the highest one's 98% O.", "The structure's symmetry forbids piezoelectricity.", "The remaining notes are on the crystal's structure and ground state.", "At its size, the gap in r²SCAN+rVV10 is typically 20 to 40% too narrow, by our tests, and can be under half the real one."]}, "run_times": {"this_property": ["r²SCAN+rVV10 finite-difference Γ-point phonons with their ground state (30 atoms, 32 k-points): 12 min on 16 vCPUs (Intel Xeon).", "r²SCAN DFPT permittivity and Born charges with their ground state (30 atoms, 32 k-points, further k-points of its own for the field's response): 81 s on 16 vCPUs (AMD EPYC).", "Together these used 3.5 vCPU-hours."]}}